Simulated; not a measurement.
{"series": "W(CO)4* → W(CO)3* + CO*, on the clean faces of conductors", "what_changes": "the face", "about": "These values are gathered from the members' own records, and the series may have further members that aren't given here. A pair of members is compared in the methods that have both. The methods disagree on it if two put it in opposite orders, each by more than any stated margin, and it's otherwise too close to tell if one is within that margin. Signs are counted likewise. A percentage is null where the mean size is within the margin. Agreement between methods doesn't show that they're right.", "quantities": [{"quantity": "the reaction's energy, in eV", "methods_and_checks": ["Plane-wave PAW DFT. rev-vdW-DF2 made the structures and vibrations, from starts that learned potentials proposed, and r²SCAN+rVV10, optB88-vdW and RPBE are single points on those structures. optB88-vdW is close kin to rev-vdW-DF2, so their agreement shows little, and RPBE has no dispersion, so it binds large fragments too weakly. A star marks what is adsorbed. Each fragment is alone in its cell on a clean face, where a film that grows is crowded and rough. Energies are electronic, with no zero-point energy unless they say so. Against 9 binding energies of H, O and small molecules on Ru, Rh and Ir, derived from measurements, the mean absolute error was 0.33 eV (29% of the mean size) in rev-vdW-DF2, 0.49 (43%) in r²SCAN+rVV10, 0.33 (29%) in optB88-vdW and 0.29 (25%) in RPBE. In rev-vdW-DF2, all of them were too strong. RPBE's error is mostly that of NH₃ and two alkanes, which it binds too weakly or not at all. In rev-vdW-DF2, 7 differences between them of over 0.2 eV (0.61 on average) were 25% off, and 100% had the right sign. So rev-vdW-DF2 missed our pass mark (0.2 eV and 25%, with differences under 50% off and 85% right in sign). Trends between faces are barely tested. No measured case had a halogen, a precursor or a large ligand, or was on Mo or a compound. In all 26 whole reactions that were checked against tabulated enthalpies (of metal halides, carbonyls and RuO₄), all four methods put the way from the gaseous precursor to the film too far uphill, by a mean 1.6 to 1.9 eV a molecule (47% to 57% of the mean size). Their spread doesn't show this error, and how it's shared among the steps is unknown."], "members": [{"member": "W(110)", "note": "W(CO)4* has a ligand that touches its W only by another atom than the usual C, which is 2.70 Å away.", "rev-vdW-DF2": -0.18, "r²SCAN+rVV10": -0.25, "optB88-vdW": -0.12, "RPBE": -0.21}, {"member": "tetragonal WSi₂(112)", "rev-vdW-DF2": -0.21, "r²SCAN+rVV10": -0.13, "optB88-vdW": -0.24, "RPBE": -0.45}], "agreement": {"margin": 0.05, "all methods but RPBE": {"on_each_member's_sign": {"agree": 2, "disagree": 0}, "on_each_pair's_order": {"agree": 0, "disagree": 1}}, "all methods": {"on_each_member's_sign": {"agree": 2, "disagree": 0}, "on_each_pair's_order": {"agree": 0, "disagree": 1}}, "r²SCAN+rVV10 against rev-vdW-DF2": {"on_each_member's_sign": {"agree": 2, "disagree": 0}, "on_each_pair's_order": {"agree": 0, "disagree": 0, "too_close_to_tell": 1}, "mean_difference": 0.005, "mean_absolute_difference_as_percent_of_the_mean_size": 38.5, "mean_absolute_difference_in_changes_between_members_as_percent_of_their_mean_size": null}, "optB88-vdW against rev-vdW-DF2": {"on_each_member's_sign": {"agree": 2, "disagree": 0}, "on_each_pair's_order": {"agree": 0, "disagree": 0, "too_close_to_tell": 1}, "mean_difference": 0.015, "mean_absolute_difference_as_percent_of_the_mean_size": 23.1, "mean_absolute_difference_in_changes_between_members_as_percent_of_their_mean_size": null}, "RPBE against rev-vdW-DF2": {"on_each_member's_sign": {"agree": 2, "disagree": 0}, "on_each_pair's_order": {"agree": 0, "disagree": 0, "too_close_to_tell": 1}, "mean_difference": -0.135, "mean_absolute_difference_as_percent_of_the_mean_size": 69.2, "mean_absolute_difference_in_changes_between_members_as_percent_of_their_mean_size": null}}}, {"quantity": "the barrier, as the rise from the reactants to the highest of them, the top and the products, in eV", "methods_and_checks": ["Plane-wave PAW DFT. rev-vdW-DF2 made the structures and vibrations, from starts that learned potentials proposed, and r²SCAN+rVV10, optB88-vdW and RPBE are single points on those structures. optB88-vdW is close kin to rev-vdW-DF2, so their agreement shows little, and RPBE has no dispersion, so it binds large fragments too weakly. A star marks what is adsorbed. Each fragment is alone in its cell on a clean face, where a film that grows is crowded and rough. Energies are electronic, with no zero-point energy unless they say so. Against 15 barriers of small molecules on Ru, Rh, Ir and NiAl, derived from measurements (three are those of functionals that match molecular beams, one of them RPBE), the mean absolute error was 0.41 eV (46% of the mean size) in rev-vdW-DF2, 0.50 (55%) in r²SCAN+rVV10, 0.35 (39%) in optB88-vdW and 0.16 (18%) in RPBE. On average rev-vdW-DF2 put the 7 from the gas 0.56 eV (77%) too low, the 5 splittings on the surface 0.29 eV (31%) too low and the 3 recombinations 0.28 eV (22%) too high. In rev-vdW-DF2, 29 differences between them of over 0.2 eV (0.87 on average) were 58% off, and 86% had the right sign. So rev-vdW-DF2 missed our pass mark (0.2 eV and 25%, with differences under 50% off and 85% right in sign). RPBE met it. Trends between faces are barely tested. No measured case had a halogen, a precursor or a large ligand, or was on Mo or a silicide. In all 26 whole reactions that were checked against tabulated enthalpies (of metal halides, carbonyls and RuO₄), all four methods put the way from the gaseous precursor to the film too far uphill, by a mean 1.6 to 1.9 eV a molecule (47% to 57% of the mean size). Their spread doesn't show this error, and how it's shared among the steps is unknown."], "members": [{"member": "W(110)", "note": "W(CO)4* has a ligand that touches its W only by another atom than the usual C, which is 2.70 Å away.", "rev-vdW-DF2": 0.94, "r²SCAN+rVV10": 1.05, "optB88-vdW": 0.82, "RPBE": 0.59}, {"member": "tetragonal WSi₂(112)", "note": "On the lowest proposed path DFT found no saddle, and its start relaxed straight to the products. ", "optB88-vdW": 0.24, "RPBE": 0.05}]}]}